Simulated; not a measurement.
{"formula": "K2AgLaCl6", "space_group": "P2_1/c", "property": "band gap", "method": {"name": "HSE06, without phonons or spin–orbit coupling, but for the values that name the coupling", "program": "dft"}, "notes": ["The change that spin–orbit coupling makes to the gap is from HSE06 made self-consistent with it.", "Coordinates of k are in the reciprocal axes of the conventional cell."], "values": {"band_gap_eV": 5.11, "gap_type": "indirect", "valence_top_at": "zone-boundary point k = (0, 0.5, 0.5)", "conduction_bottom_at": "Γ", "least_direct_gap_eV": 5.27, "least_direct_gap_at": "Γ", "band_gap_with_spin_orbit_eV": 5.07, "valence_top_with_spin_orbit_at": "zone-boundary point k = (0.5, 0, 0)", "conduction_bottom_with_spin_orbit_at": "zone-boundary point k = (0.5, 0.5, −0.5)", "least_direct_gap_with_spin_orbit_eV": 5.24}, "structure": {"cell": {"a": 7.13, "b": 7.719, "c": 12.344, "beta": 122.95}, "sites": [["K", "4e", 0.2114, 0.0857, 0.7457], ["Ag", "2a", 0, 0, 0], ["La", "2d", 0.5, 0, 0.5], ["Cl", "4e", 0.1258, 0.1914, 0.443], ["Cl", "4e", 0.256, 0.6942, 0.4413], ["Cl", "4e", 0.3641, 0.0365, 0.2436]], "relaxed_in": "r²SCAN+rVV10", "starting_structure": "a calculated one from the Alexandria database"}, "ground_state": {"method": "r²SCAN+rVV10", "program": "dft", "energy_above_hull_meV_per_atom": 60, "band_gap_eV": 3.98, "magnetic_order": "none"}, "notes_on_the_results": {"on_the_method": {"known_error": "In our tests on ten ionic halides to which it gave 4 to 6 eV, HSE06 was 1.1 to 2.6 eV narrower than the measured band gap."}}, "run_times": {"this_property": ["HSE06 single point with band energies, 2 runs (20 atoms): 32 s (12 k-points, bands at 9 k-points) and 38 s (8 k-points, bands at 7 k-points) on 16 vCPUs (Intel Xeon).", "r²SCAN+SOC single point with band energies (20 atoms, 12 k-points, with a search for the band edges over many further k-points): 79 s on 16 vCPUs (Intel Xeon).", "HSE06+SOC single point with band energies (20 atoms, 8 k-points, bands at 3 k-points): 2.3 min on 32 vCPUs (Intel Xeon).", "r²SCAN single point (20 atoms, 24 k-points): 18 s on 4 vCPUs (Intel Xeon).", "r²SCAN single point (20 atoms, 72 k-points): 14 s on 16 vCPUs (Intel Xeon).", "r²SCAN single point with band energies, 2 runs (20 atoms, 24 k-points): 26 s (bands at 55 k-points) and 27 s (bands at 63 k-points) on 16 vCPUs (Intel Xeon).", "Together these used 2.2 vCPU-hours."]}}